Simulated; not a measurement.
{"formula": "IrVO5", "space_group": "C2/c", "property": "Mössbauer parameters", "of": {"nucleus": "193Ir"}, "method": {"name": "r²SCAN", "program": "dft", "known_error": "These runs use the DFT code's usual PAW data, as the ground state did."}, "notes": ["The hyperfine field rests on the calculated magnetic order, leaves out its orbital and dipolar parts, which can be as large, and isn't given as a value. It has hardly been tested at this nucleus, and may be several times off.", "Spin–orbit coupling is left out, which can move the gradients at and beside Ir. In our tests it moved some heavy elements' by next to nothing, and Bi's in Bi₂Se₃ by over half.", "The gradients are those of the magnetic state, whose order, uneven filling of the orbitals or slight distortion can give a site a gradient or an asymmetry that the structure's symmetry forbids.", "The gradient at Ir depends on how its open d shell is filled, which spin–orbit coupling, left out here, can change. In our tests on four salts of Fe with nearly degenerate d orbitals, the splittings were mostly 1.6 to 3 times too large.", "The remaining notes are on the crystal's structure and ground state.", "Without a U, r²SCAN can turn an insulating oxide or halide with moments into a metal.", "r²SCAN can give a metal moments that are too large, or that the real one lacks, and can choose the wrong order."], "caution": "The crystal's structure or ground state is in some doubt; see the notes after the results.", "structure": {"cell": {"a": 7.637, "b": 7.628, "c": 7.215, "beta": 119.27}, "sites": [["Ir", "4a", 0, 0, 0], ["V", "4e", 0, 0.3844, 0.25], ["O", "4e", 0, 0.9535, 0.25], ["O", "8f", 0.0161, 0.2506, 0.4469], ["O", "8f", 0.2065, 0.4809, 0.844]], "relaxed_in": "r²SCAN", "starting_structure": "a calculated one from the Alexandria database"}, "values": {"sites": {"Ir": {"isomer_shift_mm_per_s": -0.06, "quadrupole_splitting_mm_per_s": 2.75, "Vzz_1e21_V_per_m2": 16.8, "asymmetry": 0.62, "Vzz_axis": "at 18° to its shortest bond (to O)", "contact_hyperfine_field_T": null}}}, "ground_state": {"method": "r²SCAN", "program": "dft", "energy_above_hull_meV_per_atom": 64, "magnetic_order": "antiferromagnetic"}, "notes_on_the_results": {"notes": ["The parameters are for atoms at rest. Velocities are for the γ ray of 73 keV. The splitting has the sign of eQVzz, for the ground level's tabulated quadrupole moment Q of +751 mb (Stone, IAEA, INDC(NDS)-0833, 2021).", "At Ir the calculation gives a contact hyperfine field of size 22.4 T.", "By Löwdin's projections in the DFT code, Ir's d orbitals hold 6.68 electrons, and dxy + dx²−y² − (dxz + dyz)/2 − dz² is +0.40, with z along the axis of Vzz. These counts move charge from anions to cations, so they compare only between sites with like neighbours, and to about 0.03 electron. A positive imbalance makes Vzz more positive, but uneven p orbitals, which aren't counted, often outweigh it.", "The isomer shift is against Ir metal, from the density at the nucleus by a straight line that is fitted to the measured shifts of 7 sites. So few sites make the known error itself unsure, and five of them are complex ions, which we calculated in salts of our own choice.", "The remaining notes are on the crystal's structure and ground state.", "The moments vanish in a run with spin–orbit coupling, so the magnetic order that is given may exist only without it."]}, "run_times": {"this_property": ["r²SCAN single point with electric field gradients (14 atoms, 1,125 k-points, spin-polarised): 4.3 min on 16 vCPUs (Intel Xeon).", "r²SCAN single point with electric field gradients on a coarser k-mesh as a check (14 atoms, 512 k-points, spin-polarised): 65 s on 16 vCPUs (Intel Xeon).", "r²SCAN single point (14 atoms, 512 k-points, spin-polarised): 99 s on 16 vCPUs (AMD EPYC).", "Together these used 1.9 vCPU-hours."]}}